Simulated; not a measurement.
{"formula": "Re2C", "space_group": "P6_3/mmc", "property": "relaxed structure and ground state", "method": {"name": "PBE+D3", "program": "dft", "in_general": "The crystal is relaxed with density functional theory in a plane-wave PAW code, using PBE+D3, with spin. That is PBE, a GGA functional, with the D3(BJ) correction for dispersion forces. DFT starts from a learned potential's guess (PET-MAD or PET-OMat) where that lies near the starting structure, and from the starting structure too where the guess goes far. A few collinear magnetic orders are tried wherever a moment survives, and the relaxation keeps the starting symmetry unless such an order lowers it. All this is at 0 K, for perfectly ordered crystals, without zero-point energy, spin–orbit coupling or a Hubbard U."}, "structure": {"cell": {"a": 2.84, "c": 9.849}, "sites": [["Re", "4f", "1/3", "2/3", 0.6084], ["C", "2c", "1/3", "2/3", 0.25]], "relaxed_in": "PBE+D3", "starting_structure": "a calculated one from the Materials Project", "before_relaxation": {"space_group": "P6_3/mmc", "cell": {"a": 2.856, "c": 9.863}, "sites": [["Re", "4f", "1/3", "2/3", 0.6083], ["C", "2c", "1/3", "2/3", 0.25]]}}, "values": {"volume_Å3_per_atom": 11.46, "density_g_per_cm3": 18.56, "formation_energy_eV_per_atom": -0.079, "band_gap_eV": 0.0, "magnetic_order": "none"}, "notes_on_the_results": {"notes": ["Relaxed Re₂C: space group P6_3/mmc, 6 atoms in the primitive cell, 11.46 Å³ per atom, 18.56 g/cm³", "Neighbours: Re has 3 C at 2.15 Å and 10 Re (3 at 2.69, 1 at 2.79 and 6 at 2.84 Å). C has 6 Re at 2.15 Å [CRe₆ trigonal prism].", "Formation energy: −0.079 eV per atom, from hcp Re (space group P6_3/mmc) and graphite (space group P6_3/mmc).", "Magnetism: no moments. No lower state came from starting with parallel spins.", "Band gap (PBE+D3): none, so it is a metal. The density of states at the Fermi level, averaged over about 0.1 eV, is 0.25 per eV per atom."]}, "run_times": {"this_calculation": ["PBE+D3 single point, 5 runs (6 atoms): from 3 s (576 k-points, light settings) to 6 s (576 k-points, spin-polarised, light settings) on 4 vCPUs (AMD EPYC), summing to 21 s.", "PBE+D3 relaxation, 2 runs (6 atoms): 4 s (676 k-points, 5 steps) and 6 s (1,445 k-points, 4 steps) on 4 vCPUs (AMD EPYC).", "PBE+D3 single point with band energies (6 atoms, 784 k-points, bands at 248 k-points): 7 s on 4 vCPUs (AMD EPYC).", "s-dftd3, D3 dispersion energies at several volumes (6 atoms): 1 s on 4 vCPUs (AMD EPYC).", "Together these used 2.6 vCPU-minutes."]}}